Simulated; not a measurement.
{"material": "amorphous SiO₂/largely crystalline HfO₂ with an oxide layer of 75% Lu and 25% Sr", "family": "dipole layers between amorphous silica and largely crystalline hafnia", "design": {"dopant": "Lu", "codopant": "Sr", "share": 25}, "added_cations_1e14_per_cm2": {"Lu": 5.44, "Sr": 1.81}, "method": "Learned potentials made this structure. NEP89 quenched the two films, and PET-MAD relaxed them, and then, with every mass set to 25 u, melted the middle of the stack at 5000 K, held it at 3200 K for 4.5 ps, cooled it to 1400 K in 9 ps and then to 100 K, and relaxed it. r²SCAN at 500 eV (PAW, Γ point, dipole correction) then relaxed it for up to 12 steps, towards 0.12 eV/Å. Atoms tagged 0 stayed where the potentials put them, and those tagged 2 moved as one body. The undoped stacks' and crystalline oxides' values were calculated beforehand in the DFT code, with the same PAW files. A threshold shift is the vacuum step of a blank, which is the same stack with a layer of HfO₂, less this stack's.", "check_against_measurements": "This method missed its check: for six elements, differences between mean shifts were 0.32 V off, where 0.25 was allowed and predicting no change gives 0.44. That supports a large change's direction, and not its size. The other quantities are unchecked. No measured shift was compared for Lu. Measured with Sr alone, in other stacks: the most negative of five caps of unknown dose (Kirsch et al., Applied Physics Letters, 2008), whose shifts were 0.25 to 0.6 V in size (Sivasubramani et al., VLSI Symposium 2007).", "limits": "There is no silicon channel, gate metal or fixed charge, and the layer was put at the interface by hand. The potentials have no explicit long-range electrostatics. PET-MAD's energies favour large dipoles more than r²SCAN's do, so it probably exaggerates differences between layers. The slab's free faces can set its gap. The melt's height is fixed by an assumed volume for each oxide, which the added thickness mostly repeats.", "note": "This is one small glass. Its step scatters from glass to glass by 0.6 to 1.2 V, depending on the layer, so only the mean of many is a prediction. A state's shares are as the DFT code divides it among the atoms, and another division would give other shares.", "zero_of_the_shifts": "The blank only adds HfO₂ to HfO₂, which should shift nothing, yet its vacuum step lies 0.26 ± 0.05 V from that of the stack with no layer, for an unknown cause. So the zero of these shifts is unsure by about that much, and those from the blank were mostly more negative than the measured ones.", "threshold_shift_of_all_cells_V": {"mean": -0.418, "standard_error": 0.079, "cells": 126, "mean_from_the_stack_with_no_layer": -0.154}, "r2SCAN": {"vacuum_step_hafnia_less_silica_eV": -1.011, "slab_gap_eV": 3.897, "highest_filled_state_shares": {"Si": 0.01, "O": 0.94, "Hf": 0.02, "Sr": 0.01, "Lu": 0.02}, "lowest_empty_state_shares": {"Si": 0.02, "O": 0.5, "Hf": 0.44, "Sr": 0.02, "Lu": 0.03}, "threshold_shift_V": -0.83, "largest_force_left_eV_per_angstrom": 0.107, "dopants": {"Lu": {"effective_coordination_number": 5.41, "oxygen_bond_angstrom": 2.224, "share_of_its_oxygens_on_Si": 0.47, "share_of_its_oxygens_on_Hf": 0.63}, "Sr": {"effective_coordination_number": 5.19, "oxygen_bond_angstrom": 2.583, "share_of_its_oxygens_on_Si": 0.55, "share_of_its_oxygens_on_Hf": 0.64}}, "Si_O_Si_bridges": 39, "oxygens_on_one_Si": 17, "O_O_bonds": 0}, "structure_from_the_learned_potentials": {"cell_angstrom": [10.5, 10.5, 29.0], "elements": "Si O O O O Si Si O O O Si O Si O O Si Si O Si Si O O O O O O O Si O O Si O O O O O O O Si O Si Si O O Si O Si O O O O Si O O O O Si O O O Si O O Si O O Si O O Si Si Si O O O O Hf O O Hf Hf O O O O O Hf O O O O O Hf O O O Hf O O O O O O Hf O O Hf Hf Hf O O O O O Hf O O Hf Hf Hf O O Hf O O Hf O O O O Hf Hf O O Hf O Hf O Hf Hf O Hf Hf O Sr O O O Lu O O Lu O Lu Lu Lu O O O Sr O O Lu", "tags": "1111101001001000110101010100110100111100100110101001001000011110010110111121112112111211121211222122111121221212211111122222212121221122221222221111111111111111111", "positions_angstrom": [[4.767, 3.548, 17.235], [4.878, 5.654, 12.425], [2.337, 10.445, 14.522], [7.122, 8.435, 11.79], [5.329, 5.879, 15.133], [1.683, 9.349, 5.835], [9.368, 6.483, 9.59], [3.358, 4.165, 8.431], [4.925, 0.256, 5.593], [9.191, 7.435, 10.879], [9.61, 0.079, 6.02], [5.833, 0.377, 8.06], [2.043, 1.395, 13.842], [0.012, 7.313, 8.712], [5.95, 8.423, 5.264], [5.747, 9.278, 8.33], [7.051, 2.458, 9.405], [2.362, 5.416, 14.379], [7.364, 8.308, 6.108], [6.587, 1.554, 12.28], [2.105, 6.207, 7.679], [0.491, 7.183, 13.45], [8.967, 1.576, 5.842], [4.365, 2.777, 18.558], [4.511, 8.769, 7.384], [5.624, 0.234, 11.931], [7.072, 8.589, 7.691], [4.584, 9.181, 5.79], [7.817, 1.112, 13.237], [0.544, 2.717, 10.724], [1.116, 0.447, 8.14], [9.247, 9.098, 13.212], [8.209, 4.13, 6.532], [3.106, 8.949, 5.112], [8.134, 6.667, 13.32], [4.609, 8.127, 11.989], [7.396, 1.905, 10.861], [9.17, 0.102, 18.256], [8.014, 2.541, 6.764], [8.266, 6.064, 8.432], [8.622, 7.884, 12.352], [0.682, 6.831, 7.307], [0.907, 7.991, 6.229], [1.898, 1.144, 12.214], [5.755, 9.195, 11.439], [1.533, 2.036, 8.125], [5.792, 6.158, 16.66], [8.243, 2.182, 8.336], [1.563, 5.078, 10.04], [2.145, 10.183, 7.147], [6.48, 2.259, 6.356], [1.719, 1.524, 10.665], [10.131, 0.107, 7.577], [10.202, 5.732, 6.651], [5.843, 2.773, 12.987], [7.892, 6.78, 5.938], [8.597, 5.654, 6.882], [3.987, 2.076, 7.165], [8.492, 9.428, 5.7], [9.598, 4.976, 10.268], [1.46, 5.988, 13.131], [3.791, 6.37, 9.88], [5.812, 3.264, 9.072], [5.31, 1.259, 6.797], [0.48, 10.253, 5.141], [3.116, 2.04, 9.956], [3.064, 2.584, 8.364], [1.192, 0.232, 9.77], [5.522, 9.069, 9.862], [2.675, 5.5, 8.998], [3.973, 6.621, 11.496], [0.451, 4.32, 10.867], [6.045, 4.713, 17.484], [9.053, 7.978, 17.985], [1.916, 9.271, 22.074], [1.557, 2.508, 18.021], [2.414, 6.181, 16.37], [3.677, 4.371, 16.376], [8.914, 9.271, 22.072], [1.782, 1.293, 19.637], [1.967, 6.608, 19.808], [3.666, 8.945, 23.887], [7.248, 10.062, 16.408], [9.509, 2.719, 17.822], [0.125, 2.605, 20.16], [1.911, 1.299, 21.872], [9.053, 6.332, 16.477], [0.233, 0.041, 20.21], [9.214, 5.374, 18.202], [5.415, 4.02, 22.073], [0.452, 6.679, 16.027], [8.916, 4.023, 22.076], [7.345, 9.469, 18.248], [6.438, 9.225, 14.213], [3.664, 1.252, 23.827], [0.164, 6.504, 23.837], [3.666, 10.384, 22.356], [8.472, 4.545, 15.744], [7.165, 6.503, 23.832], [1.916, 4.023, 22.071], [0.685, 2.016, 14.524], [3.503, 0.294, 20.084], [3.746, 7.866, 19.905], [0.343, 3.993, 18.706], [0.167, 3.693, 23.886], [7.326, 0.094, 20.136], [5.414, 7.799, 23.463], [0.164, 10.386, 22.357], [0.154, 9.109, 18.659], [7.163, 3.693, 23.888], [10.078, 9.838, 15.731], [0.164, 8.947, 23.886], [8.912, 1.299, 21.876], [1.715, 7.854, 18.213], [8.223, 10.205, 14.675], [8.581, 1.73, 15.63], [5.385, 10.122, 18.176], [7.702, 3.018, 16.867], [8.756, 6.668, 19.767], [8.914, 7.799, 23.463], [8.916, 6.55, 21.878], [3.666, 6.503, 23.835], [5.414, 2.548, 23.462], [5.412, 1.298, 21.876], [0.164, 1.253, 23.829], [8.896, 1.504, 19.695], [7.163, 8.944, 23.887], [0.227, 5.318, 20.277], [5.412, 6.546, 21.879], [7.131, 7.038, 16.484], [8.915, 2.548, 23.462], [1.914, 7.8, 23.466], [1.65, 10.444, 18.017], [7.132, 5.43, 20.266], [0.165, 5.138, 22.363], [5.416, 9.27, 22.07], [3.666, 5.137, 22.361], [7.165, 1.252, 23.833], [5.312, 6.513, 19.798], [7.165, 5.135, 22.361], [1.913, 6.55, 21.882], [1.915, 2.548, 23.458], [7.166, 10.386, 22.359], [3.664, 3.694, 23.886], [9.202, 3.226, 13.709], [1.798, 5.329, 18.166], [3.671, 5.356, 20.241], [2.909, 8.035, 15.901], [0.15, 1.281, 16.523], [0.623, 4.687, 12.461], [7.257, 2.349, 18.811], [1.082, 8.71, 14.777], [0.037, 7.806, 20.135], [4.409, 4.103, 14.055], [5.429, 1.28, 19.614], [6.14, 7.224, 13.663], [6.967, 7.8, 19.447], [3.337, 2.299, 14.15], [5.685, 2.61, 16.209], [4.858, 0.361, 15.16], [2.469, 6.595, 12.03], [4.718, 6.868, 17.67], [3.506, 9.082, 18.214]]}, "structure_after_r2SCAN": {"cell_angstrom": [10.5, 10.5, 29.0], "elements": "Si O O O O Si Si O O O Si O Si O O Si Si O Si Si O O O O O O O Si O O Si O O O O O O O Si O Si Si O O Si O Si O O O O Si O O O O Si O O O Si O O Si O O Si O O Si Si Si O O O O Hf O O Hf Hf O O O O O Hf O O O O O Hf O O O Hf O O O O O O Hf O O Hf Hf Hf O O O O O Hf O O Hf Hf Hf O O Hf O O Hf O O O O Hf Hf O O Hf O Hf O Hf Hf O Hf Hf O Sr O O O Lu O O Lu O Lu Lu Lu O O O Sr O O Lu", "tags": "1111101001001000110101010100110100111100100110101001001000011110010110111121112112111211121211222122111121221212211111122222212121221122221222221111111111111111111", "positions_angstrom": [[4.51, 3.148, 17.074], [4.764, 5.44, 12.343], [2.102, 10.113, 14.418], [7.077, 8.133, 11.719], [5.048, 5.513, 14.991], [1.683, 9.349, 5.835], [9.392, 6.407, 9.562], [3.358, 4.165, 8.431], [4.925, 0.256, 5.593], [9.225, 7.23, 10.926], [9.61, 0.079, 6.02], [5.833, 0.377, 8.06], [1.898, 1.099, 13.796], [0.012, 7.313, 8.712], [5.95, 8.423, 5.264], [5.747, 9.278, 8.33], [7.02, 2.388, 9.386], [2.179, 5.11, 14.276], [7.364, 8.308, 6.108], [6.484, 1.33, 12.205], [2.105, 6.207, 7.679], [0.294, 6.899, 13.333], [8.967, 1.576, 5.842], [4.103, 2.365, 18.385], [4.511, 8.769, 7.384], [5.53, 0.021, 11.897], [7.072, 8.589, 7.691], [4.584, 9.181, 5.79], [7.71, 0.845, 13.134], [0.506, 2.573, 10.608], [1.116, 0.447, 8.14], [9.147, 8.863, 13.216], [8.209, 4.13, 6.532], [3.106, 8.949, 5.112], [8.052, 6.426, 13.358], [4.547, 7.951, 11.98], [7.302, 1.691, 10.79], [8.81, -0.347, 18.156], [8.014, 2.541, 6.764], [8.266, 6.064, 8.432], [8.564, 7.624, 12.364], [0.682, 6.831, 7.307], [0.907, 7.991, 6.229], [1.807, 0.991, 12.158], [5.73, 8.976, 11.444], [1.533, 2.036, 8.125], [5.492, 5.762, 16.522], [8.243, 2.182, 8.336], [1.572, 4.978, 10.015], [2.145, 10.183, 7.147], [6.48, 2.259, 6.356], [1.713, 1.427, 10.625], [10.131, 0.107, 7.577], [10.202, 5.732, 6.651], [5.75, 2.574, 12.876], [7.892, 6.78, 5.938], [8.597, 5.654, 6.882], [3.987, 2.076, 7.165], [8.492, 9.428, 5.7], [9.605, 4.841, 10.093], [1.33, 5.754, 13.041], [3.748, 6.368, 9.874], [5.816, 3.253, 9.075], [5.31, 1.259, 6.797], [0.48, 10.253, 5.141], [3.108, 2.006, 9.955], [3.064, 2.584, 8.364], [1.228, 0.136, 9.73], [5.526, 8.969, 9.848], [2.675, 5.5, 8.998], [3.885, 6.488, 11.494], [0.418, 4.17, 10.736], [5.782, 4.326, 17.341], [8.694, 7.542, 17.806], [1.557, 8.799, 21.918], [1.277, 2.08, 17.931], [2.158, 5.813, 16.28], [3.42, 3.983, 16.24], [8.555, 8.799, 21.916], [1.436, 0.831, 19.523], [1.627, 6.167, 19.658], [3.307, 8.473, 23.731], [6.964, 9.732, 16.286], [9.221, 2.29, 17.703], [-0.208, 2.154, 20.033], [1.552, 0.826, 21.716], [8.763, 5.949, 16.302], [-0.101, -0.431, 20.057], [8.899, 4.947, 18.022], [5.056, 3.547, 21.916], [0.173, 6.258, 15.898], [8.557, 3.551, 21.92], [7.008, 9.036, 18.098], [6.272, 8.953, 14.044], [3.306, 0.78, 23.671], [-0.195, 6.032, 23.681], [3.308, 9.912, 22.2], [8.2, 4.155, 15.583], [6.806, 6.031, 23.676], [1.557, 3.551, 21.915], [0.535, 1.713, 14.471], [3.17, -0.163, 19.928], [3.405, 7.401, 19.754], [0.034, 3.561, 18.583], [-0.191, 3.221, 23.73], [6.953, -0.354, 19.977], [5.056, 7.326, 23.306], [-0.195, 9.914, 22.201], [-0.198, 8.666, 18.467], [6.805, 3.221, 23.732], [9.835, 9.456, 15.744], [-0.195, 8.474, 23.73], [8.554, 0.827, 21.72], [1.39, 7.41, 18.067], [8.029, 9.935, 14.611], [8.395, 1.37, 15.513], [5.042, 9.707, 17.978], [7.446, 2.633, 16.734], [8.402, 6.208, 19.598], [8.555, 7.327, 23.307], [8.557, 6.078, 21.722], [3.307, 6.031, 23.678], [5.055, 2.075, 23.306], [5.054, 0.826, 21.72], [-0.194, 0.781, 23.673], [8.559, 1.06, 19.561], [6.804, 8.472, 23.731], [-0.118, 4.867, 20.129], [5.054, 6.074, 21.723], [6.81, 6.673, 16.286], [8.556, 2.076, 23.306], [1.555, 7.328, 23.31], [1.313, 10.019, 17.868], [6.784, 4.971, 20.11], [-0.194, 4.666, 22.207], [5.057, 8.797, 21.914], [3.307, 4.664, 22.205], [6.807, 0.78, 23.677], [4.961, 6.04, 19.648], [6.807, 4.663, 22.205], [1.555, 6.078, 21.726], [1.556, 2.076, 23.302], [6.807, 9.914, 22.203], [3.306, 3.222, 23.73], [9.086, 2.919, 13.601], [1.485, 4.89, 18.021], [3.32, 4.886, 20.083], [2.629, 7.699, 15.82], [-0.039, 0.916, 16.438], [0.531, 4.466, 12.342], [6.948, 1.921, 18.663], [0.832, 8.396, 14.703], [-0.336, 7.355, 19.94], [4.235, 3.773, 13.911], [5.099, 0.845, 19.456], [6.024, 6.908, 13.637], [6.61, 7.331, 19.255], [3.22, 1.937, 14.144], [5.455, 2.226, 16.06], [4.642, -0.069, 15.167], [2.382, 6.456, 12.037], [4.371, 6.431, 17.507], [3.169, 8.665, 18.078]]}, "run_times": ["melt and quench of 2 cells with the learned potential PET-MAD, 64 runs (163 atoms): 2,035 to 5,457 s each on 4 vCPUs (AMD EPYC, Intel Xeon).", "r²SCAN relaxation, 127 runs (163 atoms): 138 to 1,285 s each on 16 vCPUs (AMD EPYC, Intel Xeon).", "HSE06 single point, 4 runs (163 atoms): 678 to 1,212 s each on 16 vCPUs (Intel Xeon)."]}